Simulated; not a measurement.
{"title": "A matched pair for the selective deposition of HfO₂: Hf(NMe₂)₄, with aniline as the inhibitor, on W₂N(001) and on HfO₂", "precursor": "Hf(NMe₂)₄ [tetrakis(dimethylamido)hafnium]", "inhibitor": "aniline", "co-reactant": "H₂O [water]", "series": ["Selective deposition: Hf(NMe₂)₄ [tetrakis(dimethylamido)hafnium], after aniline, on two surfaces. The first is each member in turn, and the second is amorphous HfO₂ with 6.7 OH per nm²"], "method": "Plane-wave PAW DFT, on periodic slabs. Learned potentials quenched any glass and proposed the poses and paths, and r²SCAN+rVV10 refined the lowest, so it gives the structures, bond lengths and charges. The other functionals' energies are single points on those structures, with hybrids only where the slab has a gap. A lower pose or path may exist, and only a few sorts of first reaction were searched. On a layer those were up to three sorts at what is left of the surface, and one attack on the inhibitor.", "known_errors": "Such calculations failed our test of whether they predict a measured selectivity. A kinetic rule, which we fixed beforehand, turned their energies into a call of growth on one surface, on the other, or with no selectivity. It was right for 22 of 50 published cases (44%), where always saying “no selectivity” is right for 25. Of the 25 selective cases it got 6 and had 3 backwards, and it called 9 of the other 25 selective. Where all the functionals agreed it was right for 19 of 38. On 24 further cases it got 11, as does that same guess. This tests the slabs, the energies and that rule together, and says nothing of any one energy's accuracy. The simpler comparisons of rates that are given here weren't tested themselves, and neither they nor the methods' agreement should be read as a forecast of whether or where a film grows. Each surface is one small, ideal patch, which is taken to stay as it is. A rate is that of the most reactive site that was found, however scarce, so a face with few such sites can seem as reactive as one with many. Steps, grain boundaries, dirt, later reactions, the precursor's decomposition in the gas and the growth of nuclei are left out, so a ratio of first steps' rates isn't a film's selectivity. This method's transition states missed our check against measurements: r²SCAN+rVV10 put 18 of 19, mostly of small molecules on silicon and metals, lower against the gas than experiments do, and was off by 0.38 eV on average (76% of their mean size, or 3.7 decades in a rate at 250 °C), and rev-vdW-DF2 by 0.30 eV (59%). A second check judged r²SCAN+rVV10's mean errors by pass marks that we fixed beforehand. Its measurements are mostly of small molecules, and its desorptions mostly of weakly bound ones, near 200 K. The 55 free-energy barriers to desorption from metals were 22% off, mostly too high, which passes, but is no better than guessing one value for all (rev-vdW-DF2 was 30% off, mostly too low, and misses). Without Au and Ag r²SCAN+rVV10's error is 32%, which would miss. The 31 on bare oxides and graphite were 18% off, which passes (rev-vdW-DF2 was 29% off, and misses). The 20 prefactors of desorption were 1.5 decades off, mostly too high, which only just passes, but is no better than guessing one value for all. The 16 free-energy barriers to a first reaction on metals were 26% off, mostly too low, which misses (rev-vdW-DF2 was 26% off, mostly too low, and misses). The 14 free-energy barriers to a layer's decomposition on metals were 51% off, mostly too high, which misses, and is no better than guessing one value for all (rev-vdW-DF2 was 50% off, and misses). The worst was four times too high, in a perfect layer that left its fragments no free site, and 3 more layers gave no value. The 10 chances that a precursor reacts at a collision were 4.2 decades off, too high in 8, which misses, and is no better than guessing one value for all (rev-vdW-DF2 was 4.0 decades off, too high in 8, and misses). About half of those references are our estimates from the dose that saturates a face, whereas the calculation is for its best site. The 12 chances that H₂ or CH₄ reacts at a collision with a metal were 1.6 decades off, too high in 12, which passes (rev-vdW-DF2 was 1.0 decades off, too high in 10, and passes). The 43 full layers' densities were 27% off, which misses. On metals the outcome was right for 42 of 43 molecules that react on heating, and 18 of 27 that leave whole, which misses. Another 5 of its slowest cases hadn't ended. No rate was checked for a precursor of Mo, Ru or Hf, on a native oxide, or for any precursor on a layer. The W₂N(001) slab isn't in its lowest form. The values here count from the slab as it was prepared, unless they say otherwise.", "definitions": "Energies are electronic ones, in eV, with no zero-point term. A binding energy, a top and a reaction energy count from the surface and the molecule apart, and are negative where they lie lower. A reaction's top is its highest saddle, or what stands in for one, and its products may lie higher still. Its barrier is that top above the whole molecule's bound state, as it's given. No barrier was searched between that state and the gas or a path's start, so the desorption barrier is taken as the binding's size. A reaction's values are those of the site where its path was followed, and its product may lie lower at another. A table of the fastest reaction's rates takes each method's own fastest at each temperature. But on a layer each reaction's way in from the gas was followed too, and gives the top where it's the harder step. A layer's loss counts from the intact layer, with any co-reactant apart. It's that of one of the better-held molecules, so a weaker one may go sooner, and the last ones later. A method that has no value for it is given r²SCAN+rVV10's in the fates. Those and the uptakes are a freshly dosed layer's, before any co-reactant. A star marks what is bound to the surface, and ·H a molecule or ligand that has taken up a hydrogen.", "rates": {"about": "Rates are by transition-state theory, from each named method's energies on r²SCAN+rVV10's structures, with a value for each temperature. The spread is the range of the methods' logarithms. rev-vdW-DF2 and optB88-vdW are close kin, so their agreement shows little. Gases are ideal, with their translation, rigid rotation, symmetry number and spin. Calculated vibrations are r²SCAN+rVV10's harmonic ones, of the whole molecule and of the surface's light atoms that it engages. A small imaginary one counts as real, and any under 50 cm⁻¹ is raised to that. Estimated vibrations come from a rule of ours, which turns a gas's rigid motions into soft vibrations and is fitted to calculated ones, so their prefactors are only typical ones. On 919 calculated states, most of them outside that fit, it misses the free energy's thermal part by 12% on average (about 13-fold in a rate at 280 °C), and by far more with bulky ligands, so it's shifted to match a like calculated state where there is one. For a bulky precursor that is bonded or reacting on an insulator's layer, that shift instead comes from fits of ours to how tightly its structure is held, made on about 4,000 calculated states. With each face left out in turn, they miss those states' thermal part by 5% on average (about threefold in a rate at 250 °C). They're less sure in the most crowded states, and at a top that is no saddle. On a conductor's layer the same fits are used, and are less sure, since they were made on insulators. They're corrected there by half of their mean miss on the clean face, for that precursor or else for others. Every site is taken to cover 0.2 nm², to match the calculated one, to ignore its neighbours and to trap each molecule that strikes it while it's empty. Desorption follows from that by detailed balance. “At once” marks a constant over kT/h, about 10¹³ s⁻¹, where this theory fails and no spread is given. A reaction's rate is how fast an unreacted site is converted for good, if that were its only reaction. A product can fall back until its by-product leaves, or until a further step uses it up, which is assumed to take a second. Only the time that a site spends unreacted is counted, so a rate can exceed that step's. A layer's group that leaves as a molecule counts as lost only once it's in the gas. An H atom that splits off an arriving molecule on a metal is assumed not to return. The rate includes the wait for a molecule, so it can't exceed the collisions, and methods that all reach that limit may still differ on the barrier. Tunnelling, other conformers and a weakly bound molecule's free gliding are left out, so the spread isn't the whole error. These are single steps on an ideal face, and not rates of growth.", "celsius": [150, 250, 350], "pressures_Pa": {"precursor": 10, "inhibitor": 100, "co-reactant": 100}}, "surfaces": {"W₂N(001)": {"is": "bare tetragonal W₂N(001), of the β-Mo₂N type", "note": "This ordered crystal is a model of the cubic phase, whose N atoms are disordered.", "work_function_eV": {"r²SCAN+rVV10": 3.89}}, "HfO₂": {"is": "amorphous HfO₂ with 6.7 OH per nm²", "note": "This is one patch of 1.2 nm² of one glass, whose sites differ from each other and from other patches'.", "slab's_band_edges_from_the_vacuum_eV": {"r²SCAN+rVV10": {"highest_filled": -5.69, "lowest_empty": -1.4}, "HSE06-D3(BJ)": {"highest_filled": -6.39, "lowest_empty": -1.07}}}}, "precursor_on_the_clean_surfaces": {"W₂N(001)": {"cell": "1.46 nm², 96 atoms before the gas, 3×3 k-points and 510 eV", "whole_molecule": {"held_by": "3 bonds between its N and the face's W and 1 bond between its Hf and the face's W", "shortest_distances_Å": {"its N to the face's W": 2.17, "its Hf to the face's W": 3.19}, "its_most_stretched_bond": "Hf–N, by 14%", "bader_charge_of_the_bound_molecule_e": -0.41, "binding_energy_eV": {"r²SCAN+rVV10": -4.87, "rev-vdW-DF2": -4.08, "optB88-vdW": -4.13, "spread": "0.79 eV (16%)"}, "vibrations": "calculated", "desorption": {"log10_rate_constant_per_second": {"r²SCAN+rVV10": [-32.5, -21.6, -14.2], "rev-vdW-DF2": [-23.1, -14.0, -7.8], "optB88-vdW": [-23.7, -14.4, -8.2], "spread": [9.4, 7.6, 6.4]}}}, "fastest_reaction_by_r²SCAN+rVV10_at_250_C": {"equation": "Hf(NMe₂)₄ → C₈H₂₃HfN₄* + H*, by C–H scission, on the face's metal atoms", "doubts": ["Some of these results are doubtful; see the notes after them."], "sort": "scission of one of its C–H bonds on the face's metal atoms", "lengths_at_its_top_Å": {"C–H, parting": 1.53}, "bader_charge_of_the_gas's_atoms_at_its_end_e": -1.06, "reaction_energy_eV": {"r²SCAN+rVV10": -5.72, "rev-vdW-DF2": -4.8, "optB88-vdW": -4.89, "spread": "0.92 eV (16%)"}, "vibrations": "calculated", "notes_on_the_results": {"doubts": ["Its reaction energy is that of a lower form of the product, to which no way was calculated."]}}, "other_reactions": [{"equation": "Hf(NMe₂)₄ → Hf(NMe₂)₃* + NMe₂*", "doubts": ["Some of these results are doubtful; see the notes after them."], "r²SCAN+rVV10": {"reaction_energy_eV": -4.68}, "notes_on_the_results": {"doubts": ["At 250 °C its product mostly falls back.", "Its saddle is very loose, or another motion's."]}}]}, "HfO₂": {"cell": "1.19 nm², 105 atoms before the gas, 1×1 k-points and 540 eV", "doubts": ["Some of these results are doubtful; see the notes after them."], "whole_molecule": {"held_by": "1 bond between its Hf and the face's O, 1 bond between its N and the face's Hf and 1 hydrogen bond between its N and the face's H", "shortest_distances_Å": {"its Hf to the face's O": 2.13, "its N to the face's Hf": 2.33, "its N to the face's H": 1.88}, "its_most_stretched_bond": "Hf–N, by 11%", "bader_charge_of_the_bound_molecule_e": 0.07, "binding_energy_eV": {"r²SCAN+rVV10": -2.19, "rev-vdW-DF2": -1.83, "optB88-vdW": -2.14, "HSE06-D3(BJ)": -2.18, "ωB97M-V": -2.24, "spread": "0.41 eV (19%)"}, "vibrations": "calculated", "desorption": {"log10_rate_constant_per_second": {"r²SCAN+rVV10": [-2.5, 2.2, 5.5], "rev-vdW-DF2": [5.7, 8.3], "optB88-vdW": [-1.9, 2.7, 5.9], "HSE06-D3(BJ)": [-2.4, 2.3, 5.5], "ωB97M-V": [-3.2, 5.0]}}}, "fastest_reaction_by_r²SCAN+rVV10_at_250_C": {"equation": "O–H* + Hf(NMe₂)₄ → O–Hf(NMe₂)₃* + HNMe₂", "doubts": ["Some of these results are doubtful; see the notes after them."], "sort": "exchange of its NMe₂ with the face's O–H", "lengths_at_its_top_Å": {"O–H, parting": 1.1, "Hf–O, forming": 2.56}, "desorption_barrier_of_the_by_product_eV": {"r²SCAN+rVV10": 1.08, "rev-vdW-DF2": 0.94, "optB88-vdW": 1.08, "HSE06-D3(BJ)": 0.92, "ωB97M-V": 1.17, "spread": "0.25 eV (23%)"}, "vibrations": "calculated and estimated", "notes_on_the_results": {"doubts": ["Another proposed path, which might be lower, came to nothing in DFT."]}}, "other_reactions": [{"equation": "Hf(NMe₂)₄ → HfC₈H₂₄N₄(H)*, with what it took from the face in brackets", "no_result": "DFT followed it, but its top, its product or its rate was unsound, so its values are left out. As calculated it wasn't clearly faster than those that are given, though it might be."}, {"equation": "Hf(NMe₂)₄ → Hf(NMe₂)₃* + NMe₂*", "no_result": "DFT followed it, but its top, its product or its rate was unsound, so its values are left out. As calculated it wasn't clearly faster than those that are given, though it might be."}], "notes_on_the_results": {"doubts": ["The face has rearranged under the bound molecule, in that 1 of its Hf–O bonds parted. The binding includes that, and no barrier to it was searched for."]}}}, "inhibitor_on_the_clean_surfaces": {"W₂N(001)": {"cell": "1.46 nm², 96 atoms before the gas, 3×3 k-points and 510 eV", "whole_molecule": {"held_by": "5 bonds between its C and the face's W", "shortest_distances_Å": {"its C to the face's W": 2.22}, "its_most_stretched_bond": "C–C, by 9%", "bader_charge_of_the_bound_molecule_e": -0.98, "binding_energy_eV": {"r²SCAN+rVV10": -3.53, "rev-vdW-DF2": -3.05, "optB88-vdW": -2.98, "spread": "0.55 eV (16%)"}, "vibrations": "calculated", "desorption": {"log10_prefactor_per_second_at_250_C": 19.1, "log10_rate_constant_per_second": {"r²SCAN+rVV10": [-22.9, -14.8, -9.4], "rev-vdW-DF2": [-17.2, -10.3, -5.6], "optB88-vdW": [-16.3, -9.5, -5.0], "spread": [6.6, 5.3, 4.4]}}}, "fastest_reaction_by_r²SCAN+rVV10_at_250_C": {"equation": "aniline → C₆H₆N* + H*, by C–H scission, on the face's metal atoms", "doubts": ["Some of these results are doubtful; see the notes after them."], "sort": "scission of one of its C–H bonds on the face's metal atoms", "lengths_at_its_top_Å": {"C–H, parting": 1.54}, "bader_charge_of_the_gas's_atoms_at_its_end_e": -1.52, "reaction_energy_eV": {"r²SCAN+rVV10": -3.86, "rev-vdW-DF2": -3.28, "optB88-vdW": -3.18, "spread": "0.68 eV (18%)"}, "vibrations": "calculated", "log10_prefactor_per_second_at_250_C": 12.4, "notes_on_the_results": {"doubts": ["By r²SCAN+rVV10 at 250 °C its H could return within a second, so its rate holds only if that H is carried off.", "Its reaction energy is that of a lower form of the product, to which no way was calculated."]}}, "other_reactions": [{"equation": "aniline → NHPh* + H*, by N–H scission, on the face's metal atoms", "r²SCAN+rVV10": {"reaction_energy_eV": -4.02}}]}, "HfO₂": {"cell": "1.19 nm², 105 atoms before the gas, 1×1 k-points and 540 eV", "whole_molecule": {"held_by": "1 bond between its N and the face's Hf and 1 hydrogen bond between its H and the face's O", "shortest_distances_Å": {"its N to the face's Hf": 2.45, "its H to the face's O": 1.93}, "bader_charge_of_the_bound_molecule_e": 0.05, "binding_energy_eV": {"r²SCAN+rVV10": -1.4, "rev-vdW-DF2": -1.18, "optB88-vdW": -1.42, "HSE06-D3(BJ)": -1.54}, "vibrations": "calculated", "desorption": {"log10_prefactor_per_second_at_250_C": 18.3, "log10_rate_constant_per_second": {"r²SCAN+rVV10": [3.1, 6.0, 8.0], "rev-vdW-DF2": [5.7, 8.1, 9.7], "optB88-vdW": [2.8, 5.8, 7.8], "HSE06-D3(BJ)": [1.4, 4.7, 6.9], "ωB97M-V": [1.9, 5.1, 7.2], "spread": [3.4, 2.8]}}}, "fastest_reaction_by_r²SCAN+rVV10_at_250_C": {"equation": "OH* + aniline → NHPh* + H₂O", "sort": "condensation of its N–H with the face's O–H group", "lengths_at_its_top_Å": {"N–H, parting": 1.44, "H–O, forming": 1.11, "Hf–N, forming": 2.28}, "reaction_energy_with_the_by_product_in_the_gas_eV": {"r²SCAN+rVV10": 0.28, "rev-vdW-DF2": 0.39, "optB88-vdW": 0.29, "HSE06-D3(BJ)": 0.1, "ωB97M-V": 0.25, "spread": "0.29 eV (104%)"}, "desorption_barrier_of_the_by_product_eV": {"r²SCAN+rVV10": 0.63, "rev-vdW-DF2": 0.58, "optB88-vdW": 0.65, "HSE06-D3(BJ)": 0.58, "ωB97M-V": 0.6, "spread": "0.07 eV (11%)"}, "vibrations": "calculated", "log10_prefactor_per_second_at_250_C": 13.2}, "other_reactions": [{"equation": "aniline → aniline*, which only swaps a proton with the face", "doubts": ["Some of these results are doubtful; see the notes after them."], "r²SCAN+rVV10": {"reaction_energy_eV": -1.37}, "notes_on_the_results": {"doubts": ["At 250 °C its product mostly falls back.", "Its saddle is very loose, or another motion's.", "Bonds other than its own changed too, and the energies include that.", "Its product is the whole molecule again, so its energy is no scission's, and its rate is only that of the swap."]}}]}}, "inhibitor_layers": {"W₂N(001)": {"form": "a layer of C₆H₆N from aniline, held by N–W and C–W bonds (aniline → C₆H₆N* + ½ H₂)", "molecules_in_the_cell": 4, "molecules_per_nm2": 2.7, "height_Å": 3.0, "bonds_to_the_face": {"N–W": {"for_each_molecule": 1.2, "mean_Å": 2.16}, "C–W": {"for_each_molecule": 5.5, "mean_Å": 2.38}}, "share_of_the_face_hidden_from_above": 0.94, "widest_opening_with_one_missing_Å": 4.9}, "HfO₂": {"form": "a layer of C₆H₆N from aniline, held by N–Hf bonds, in place of some of the face's OH (aniline + OH* → C₆H₆N* + H₂O)", "molecules_in_the_cell": 5, "molecules_per_nm2": 4.2, "height_Å": 4.2, "bonds_to_the_face": {"N–Hf": {"for_each_molecule": 1.6, "mean_Å": 2.26}}, "share_of_the_face_hidden_from_above": 0.95, "widest_opening_from_above_Å": 1.2, "widest_opening_with_one_missing_Å": 2.3, "face's_protons_left_in_the_cell": {"O–H": 3}, "loss_by_heat": {"equation": "C₆H₆N* + H* → aniline", "doubts": ["Some of these results are doubtful; see the notes after them."], "reaction_energy_with_the_by_product_in_the_gas_eV": {"r²SCAN+rVV10": 1.11, "rev-vdW-DF2": 0.84, "optB88-vdW": 1.06, "HSE06-D3(BJ)": 1.26, "ωB97M-V": 1.13, "spread": "0.42 eV (38%)"}, "vibrations": "calculated and estimated", "log10_rate_per_molecule_per_second": {"r²SCAN+rVV10": [4.8, 6.9], "rev-vdW-DF2": [6.7, 8.0], "optB88-vdW": [0.9, 4.2, 6.4], "HSE06-D3(BJ)": [0.2, 3.6, 5.9], "ωB97M-V": [0.3, 3.7, 6.0]}, "notes_on_the_results": {"doubts": ["A stretch of its way has no located saddle, and a higher one may lie there.", "Its top has no imaginary vibration among the atoms that were moved, so it's very flat, or needs more of the face to move.", "The layer is crowded, in that its weakest molecule gains 0.5 eV less than a lone one in r²SCAN+rVV10. Any one molecule's loss can relieve that, so a fast loss may only thin the layer."]}}, "loss_by_H₂O": {"equation": "C₆H₆N* + H₂O → aniline + OH*", "doubts": ["Some of these results are doubtful; see the notes after them."], "reaction_energy_with_the_by_product_in_the_gas_eV": {"r²SCAN+rVV10": -0.2, "rev-vdW-DF2": -0.23, "optB88-vdW": -0.03, "HSE06-D3(BJ)": 0.04, "ωB97M-V": -0.04, "spread": "0.27 eV (135%)"}, "vibrations": "calculated", "log10_rate_per_molecule_per_second": {"r²SCAN+rVV10": [4.2, 4.4, 4.0], "rev-vdW-DF2": [3.8, 3.4, 3.1], "optB88-vdW": [4.4, 4.0, 3.7], "HSE06-D3(BJ)": [3.1, 2.9, 2.7], "ωB97M-V": [3.3, 3.4, 3.1]}, "notes_on_the_results": {"doubts": ["A stretch of its way has no located saddle, and a higher one may lie there.", "One of its bonds parts where no saddle was located, so its saddle is that of another stage.", "The layer is crowded, in that its weakest molecule gains 0.5 eV less than a lone one in r²SCAN+rVV10. Any one molecule's loss can relieve that, so a fast loss may only thin the layer."]}}, "notes_on_the_results": {"doubts": ["At 200 °C, with the inhibitor at 100 Pa and what it gives off at 0.1 Pa, this layer's free energy is about 1.2 eV a cell above that of the clean face, by r²SCAN+rVV10 and a lone molecule's thermal terms. So it would fill only with more of the inhibitor, or less of that gas."]}}}, "precursor_on_a_full_layer": {"W₂N(001)": {"cell": "1.46 nm², with 148 atoms in the slab and its layer, 2×2 k-points and a cutoff of 510 eV", "whole_molecule": {"held_by": "no bond or hydrogen bond, going by distances", "shortest_distances_Å": {"its H to an inhibitor's H": 2.08}, "height_of_its_Hf_above_the_undisturbed_layer's_highest_heavy_atom_Å": 2.9, "bader_charge_of_the_bound_molecule_e": 0.0, "binding_energy_eV": {"r²SCAN+rVV10": -0.91, "rev-vdW-DF2": -0.77, "optB88-vdW": -1.07, "spread": "0.30 eV (33%)"}, "vibrations": "estimated", "desorption": {"log10_prefactor_per_second_at_250_C": 19.1, "log10_rate_constant_per_second": {"r²SCAN+rVV10": [9.6, 11.4, 12.6], "rev-vdW-DF2": [11.2, 12.8, "at once"], "optB88-vdW": [7.7, 9.9, 11.4], "spread": [3.5, 2.9, null]}}}, "fastest_reaction_by_r²SCAN+rVV10_at_250_C": {"equation": "[C₆H₅N]H* + Hf(NMe₂)₄ → [C₆H₅N]Hf(NMe₂)₃* + HNMe₂, where the inhibitor's group is in square brackets", "doubts": ["Some of these results are doubtful; see the notes after them."], "sort": "an attack at the inhibitor's own N–H", "lengths_at_its_top_Å": {"N–H, parting": 1.26, "H–N, forming": 1.34, "Hf–N, forming": 2.24}, "reaction_energy_with_the_by_product_in_the_gas_eV": {"r²SCAN+rVV10": -0.09, "rev-vdW-DF2": -0.06, "optB88-vdW": -0.33, "spread": "0.27 eV"}, "desorption_barrier_of_the_by_product_eV": {"r²SCAN+rVV10": 0.84, "rev-vdW-DF2": 0.72, "optB88-vdW": 0.85, "spread": "0.13 eV (15%)"}, "vibrations": "estimated", "log10_prefactor_per_second_at_250_C": 11.3, "notes_on_the_results": {"doubts": ["Other bonds changed too, or an inhibitor was pushed up, and the energies include that."]}}, "other_reactions": [{"equation": "Hf(NMe₂)₄ → C₈H₂₃HfN₄* + H*, by C–H scission, on the face's metal atoms", "doubts": ["Some of these results are doubtful; see the notes after them."], "r²SCAN+rVV10": {"reaction_energy_eV": 0.21}, "notes_on_the_results": {"doubts": ["Its saddle wasn't followed down to the reactants and the products.", "Its product has a HfC₈H₂₃N₄ with no bond to the face or the layer. Whether that would stay wasn't calculated.", "Other bonds changed too, or an inhibitor was pushed up, and the energies include that."]}}]}}, "precursor_on_a_layer_with_one_molecule_missing": {"W₂N(001)": {"cell": "1.46 nm², with 135 atoms in the slab and its layer, 2×2 k-points and a cutoff of 510 eV", "not_searched": ["No further reaction was searched, since in the learned potential the precursor reacts freely with the face itself."], "whole_molecule": {"held_by": "bonding of its Hf to an inhibitor's N, bonding of its N to the face's W, bonding of its C to the face's W and hydrogen bonding of its N to an inhibitor's H", "shortest_distances_Å": {"its Hf to an inhibitor's N": 2.39, "its N to the face's W": 2.28}, "height_of_its_Hf_above_the_undisturbed_layer's_highest_heavy_atom_Å": 0.8, "bader_charge_of_the_bound_molecule_e": 0.12, "binding_energy_eV": {"r²SCAN+rVV10": -2.44, "rev-vdW-DF2": -1.89, "optB88-vdW": -2.1, "spread": "0.55 eV (23%)"}, "vibrations": "estimated", "desorption": {"log10_prefactor_per_second_at_250_C": 24.5, "log10_rate_constant_per_second": {"r²SCAN+rVV10": [1.2, 5.0], "rev-vdW-DF2": [2.3, 6.6, 9.4], "optB88-vdW": [-0.2, 4.5, 7.7]}}}, "fastest_reaction_by_r²SCAN+rVV10_at_250_C": {"equation": "Hf(NMe₂)₄ → C₈H₂₃HfN₄* + H*, by C–H scission, on the face's metal atoms", "sort": "scission of one of its C–H bonds on the face's metal atoms", "lengths_at_its_top_Å": {"C–H, parting": 1.46}, "reaction_energy_eV": {"r²SCAN+rVV10": -3.15, "rev-vdW-DF2": -2.54, "optB88-vdW": -2.79, "spread": "0.61 eV (19%)"}, "vibrations": "estimated", "log10_prefactor_per_second_at_250_C": 13.7}}}, "comparison": {"about": "These are calculated steps on ideal slabs, and no forecast of whether or where a film grows, even where the methods agree. A rule that we built on such steps called 22 of 50 published cases of selective deposition rightly (44%), where always saying “no selectivity” gets 25. What follows comes from the same states as the rates above. The precursor's uptake is how often an empty site gains it for at least a second. Where the bound molecule stays that long, every collision is assumed to count, less any that a calculated saddle before that state turns back. Otherwise it's the collisions times the chance of its likeliest reaction that leaves its central atom there. It has a range where a product can fall back or carry that atom off, or where the whole molecule, if it ignored its neighbours, would fill most sites but leaves within a second, as the further step that uses that state up takes a second or no time. Where r²SCAN+rVV10 has a by-product leave within that second, its calculated exit is the further step, and gives no range. By our own criterion the inhibitor stays where a lone molecule takes the layer's form within 100 s at 100 Pa, and then can't return to the gas within a second. A form that loses an H to a metal, or an acidic one to a bare metallic nitride's N or a metal's adsorbed O (whose hop to the metal is assumed), stays instead unless it's over 0.2 eV uphill in free energy, with that H adsorbed or gone as H₂ at 0.1 Pa, and always where we lack the H's energy. The layer is then taken to be complete, unless heat removes one of its molecules, or takes one over the top of a scission on a metal (other than a β hydrogen's), within a second, which may only thin it, and the precursor then has no rate. Nor has it where a form that wouldn't last crosses such a top, or loses one of two fragments other than H, sooner than it returns to the gas. Otherwise, where no form stays the surface is taken to be clean, though a few molecules may still break there, and where only another form does, whose layer wasn't calculated, the precursor has no rate. A layer is full by our own cut-off on what a further molecule gains, and a missing molecule's site is as it was before the inhibitor came. Further bonds, cross-links and reactions of a molecule's leftover ligands are left out, and only a few sorts of loss were searched. A form that has given off a by-product is assumed not to return, though on a hydroxylated oxide it might, by taking a neighbouring OH's proton.", "the_inhibitor's_fate": {"W₂N(001)": {"note": "These leave out its decomposition, which has no calculated rate.", "r²SCAN+rVV10": ["stays unless it decomposes", "stays unless it decomposes", "stays unless it decomposes"], "rev-vdW-DF2": ["stays unless it decomposes", "stays unless it decomposes", "stays unless it decomposes"], "optB88-vdW": ["stays unless it decomposes", "stays unless it decomposes", "stays unless it decomposes"]}, "HfO₂": {"r²SCAN+rVV10": ["thins or decomposes", "thins or decomposes", "thins or decomposes"], "rev-vdW-DF2": ["thins or decomposes", "thins or decomposes", "thins or decomposes"], "optB88-vdW": ["thins or decomposes", "thins or decomposes", "thins or decomposes"], "HSE06-D3(BJ)": ["thins or decomposes", "thins or decomposes", "thins or decomposes"], "ωB97M-V": ["reacts too slowly to stay", "thins or decomposes", "thins or decomposes"]}}, "log10_of_the_precursor's_uptake_on_W₂N(001)_over_that_on_HfO₂": {"without the inhibitor": {"r²SCAN+rVV10": [0.0, 0.0, 0.0], "rev-vdW-DF2": [0.0, 0.0, 0.2], "optB88-vdW": [0.0, 0.0, 0.0], "spread": [0.0, 0.0, 0.2]}}, "at_250_C": {"the inhibitor": "By r²SCAN+rVV10, on W₂N(001) the inhibitor stays unless it decomposes, and on HfO₂ it thins or decomposes. On W₂N(001) the layer's form comes from scission of its N–H bond on the face's metal atoms, but a lone molecule mostly reacts by scission of one of its C–H bonds on the face's metal atoms, from which no way to that form was calculated. On W₂N(001) no rate is given for the layer's loss by heat or H₂O. On HfO₂ heat removes a better-held molecule of the layer in very roughly 10^-5 s (C₆H₆N* + H* → aniline, +1.1 eV). What that leaves can differ from the calculated gap. On HfO₂ H₂O removes a better-held molecule of the layer in very roughly 10^-4 s (C₆H₆N* + H₂O → aniline + OH*, -0.2 eV). What that leaves can differ from the calculated gap.", "without the inhibitor": "By r²SCAN+rVV10, on W₂N(001) the precursor binds by 4.9 eV and stays, and is assumed to be taken up at every collision, which is an upper limit, as any barrier on its way in is left out. On HfO₂ the precursor is taken up by reacting (O–H* + Hf(NMe₂)₄ → O–Hf(NMe₂)₃* + HNMe₂), at about 10^4 s⁻¹. Its calculated uptake is within tenfold on the two by all 3 methods. It's over 1 s⁻¹ on both by all 3 methods."}}, "run_times": {"about": "Measured hours of all the calculations that this pair draws on, most of which other records share. A card is a GPU.", "programs": ["dft", "dft", "PET-MAD-S 1.6.0", "dft-python", "simple-dftd3 1.7"], "r²SCAN+rVV10": {"core_hours": 3500.12}, "rev-vdW-DF2": {"core_hours": 188.88}, "optB88-vdW": {"core_hours": 155.23}, "HSE06-D3(BJ)": {"core_hours": 34.07, "card_hours": 0.3}, "ωB97M-V": {"core_hours": 98.83, "card_hours": 0.68}, "searches, and other runs": {"core_hours": 769.7, "card_hours": 0.37}}}